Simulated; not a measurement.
{"material": "amorphous Zr₅₁Ba₂₈Ti₂₁ oxide", "nominal_atomic_percent": {"Ba": 10.29, "O": 63.24, "Ti": 7.72, "Zr": 18.75}, "how_its_cells_were_made": "The learned potential PET-MAD-S 1.6 cooled 6 melts of about 101 atoms (starting temperature 4000 to 4500 K) at 87 to 99 K/ps, with its pressure corrected to DFT's, to 45% of their starting temperature, and then to 300 K in a few ps. VASP, in r²SCAN+rVV10 without spin, then relaxed each glass's atoms and volume at 0 K. Springs kept the hot anions from pairing. So fast a quench leaves more disorder than a real glass has, and the composition may really crystallise or unmix.", "cells": 6, "density": {"method": "The volume that VASP's r²SCAN+rVV10 gave after the learned potential's quench.", "known_error": "It was 4% from the measured density (root mean square) in 45 oxide glasses and dense films.", "g_per_cm3": 5.06}, "thermal_conductivity": {"method": "Calculated by the harmonic theory of Allen and Feldman, in r²SCAN+rVV10 without spin, by our plane-wave PAW DFT code. That relaxed each cell's atoms again at its volume, to 0.003 eV/Å, and found its force constants by perturbation theory, at 500 eV and Γ. They were interpolated to 4×4×4 wavevectors, with the long-ranged forces of the Born charges. A mode's diffusivity sums its couplings to the others by the heat flux, and we gave that sum's delta function a Gaussian's standard deviation of 0.99 to 1 meV, which is four spacings of the lower half of the modes. The modes have Bose–Einstein statistics, and the structure is frozen at every temperature. Anharmonicity, the long free paths of sound waves, any electrons' heat and a film's interfaces are left out.", "known_error": "It usually reads low, and it failed its check on films. For about 55 bulk oxide glasses at room temperature, it gave a median 0.8 of the measured value, and 0.65 to 1.1 for eight in ten. About a quarter of those were measured as diffusivities, which we multiplied by our own heat capacities. For 19 oxide and nitride films the median was 0.8 too, but that range was 0.5 to 1.6, and it predicted the changes between one laboratory's films no better than assuming none. In–Zn and In–Ga–Zn oxides read 0.45 to 0.75, and no oxide of Hf or Zr could be checked. Other temperatures are nearly unchecked, and the cold values can be much lower still, as Si₃N₄'s was at 100 K.", "numerical_tests": "In tests on three to fourteen oxide cells each, other k-points, a higher cutoff or HSE06 moved the value at 300 K by under 2%. Twice the atoms moved Al₂O₃'s by 2%, and SiO₂'s by −1 ± 8%. VASP's force constants, with our own sum, agreed within 3% in two cells.", "cautions": ["Some of these results are doubtful; see the notes after them."], "at_300_k_w_per_m_k": 0.734, "its_standard_error_over_the_cells": 0.01, "by_cell_at_300_k_w_per_m_k": {"1": 0.728, "2": 0.734, "3": 0.77, "4": 0.755, "5": 0.714, "6": 0.702}, "thermal_diffusivity_at_300_k_mm2_per_s": 0.336, "by_temperature_w_per_m_k": {"100 K": 0.372, "150 K": 0.511, "200 K": 0.612, "250 K": 0.683, "300 K": 0.734, "400 K": 0.797, "500 K": 0.831, "600 K": 0.852}, "notes_on_the_results": {"cautions": ["In cell 3, some interpolated modes away from Γ are imaginary, and are left out."]}}, "minimum_thermal_conductivity": {"method": "Cahill and Pohl's formula, for comparison, with the speeds of sound from Voigt's averages of VASP's r²SCAN+rVV10 elastic constants. For those a learned potential proposed how the ions follow a strain.", "known_error": "For about 75 oxides and nitrides, the value at 300 K was a median 1.0 times the measured one, and 0.7 to 1.6 for eight in ten. Such cells' Young's moduli average about a fifth under the measured ones, so the speeds are probably a tenth low.", "longitudinal_and_transverse_speeds_km_per_s": [5.01, 2.6], "at_300_k_w_per_m_k": 0.85, "at_high_temperature_w_per_m_k": 0.95}, "thermodynamics": {"method": "Our harmonic sums over the same r²SCAN+rVV10 modes of our DFT code, at constant volume.", "known_error": "They weren't checked against measurements. They leave out anharmonicity, expansion, the glass transition and the configurational entropy.", "heat_capacity_j_per_g_k": {"100 K": 0.189, "150 K": 0.279, "200 K": 0.347, "250 K": 0.396, "300 K": 0.432, "400 K": 0.476, "500 K": 0.501, "600 K": 0.516}, "vibrational_entropy_at_300_k_j_per_k_and_mole_of_atoms": 21.5, "zero_point_energy_mev_per_atom": 63.7}, "vibrations": {"method": "Our sums over the same harmonic r²SCAN+rVV10 modes and Allen–Feldman diffusivities of our DFT code, with the cells pooled. A participation ratio is 1 where all atoms share a mode's energy equally.", "known_error": "They weren't checked against measurements. In four cells of various glasses, VASP's wavenumbers agreed within about 5 cm⁻¹ (root mean square). So small a cell describes the lowest band poorly, and overstates a localised mode's participation ratio.", "columns": ["per cent of the modes", "their mean diffusivity in mm²/s", "per cent of the conductivity at 300 K", "their mean participation ratio at Γ", "per cent of the infrared intensity at Γ, by the Born charges of every cell"], "by_wavenumber_per_cm": {"0 to 50": [2.4, 0.692, 6.4, 0.12, 0.2], "50 to 100": [9.1, 0.443, 15.3, 0.17, 1.1], "100 to 150": [9.6, 0.393, 14.1, 0.31, 2.0], "150 to 200": [9.0, 0.34, 11.0, 0.38, 3.4], "200 to 250": [9.1, 0.302, 9.5, 0.4, 6.4], "250 to 300": [8.8, 0.301, 8.8, 0.42, 8.3], "300 to 350": [8.1, 0.287, 7.3, 0.39, 12.1], "350 to 400": [7.2, 0.292, 6.1, 0.37, 12.5], "400 to 450": [7.1, 0.283, 5.5, 0.35, 12.3], "450 to 500": [6.4, 0.266, 4.3, 0.3, 11.5], "500 to 550": [5.6, 0.267, 3.5, 0.27, 8.0], "550 to 600": [4.5, 0.29, 2.7, 0.26, 7.8], "600 to 650": [3.2, 0.296, 1.8, 0.25, 4.7], "650 to 700": [2.7, 0.332, 1.5, 0.24, 3.9], "700 to 750": [3.0, 0.273, 1.3, 0.23, 2.4], "750 to 800": [2.6, 0.2, 0.7, 0.17, 2.1], "800 to 850": [1.4, 0.116, 0.2, 0.09, 1.1], "850 to 900": [0.2, 0.054, 0.0, 0.03, 0.2]}}, "dielectric_response": {"method": "Perturbation theory in r²SCAN+rVV10 by our DFT code, on a shifted 2×2×2 mesh, with the ions' part from the harmonic modes at Γ. One soft mode can dominate that part in a cell, so these are medians over every cell.", "known_error": "These weren't themselves checked against measurements. In 356 oxide cells both constants were a median 2% above those of a method in VASP, whose static constant erred by about 25% against measured oxides. That one was 1.6 to 1.8 times too high for five of nine films with much La or Zr, and only 0.4 to 0.6 of the four highest measured constants, those of Nb₂O₅, SrTa₂O₆, LaLuO₃ and a bismuth borate.", "electronic_dielectric_constant": 4.16, "static_dielectric_constant": 19.1, "mean_born_charges_e": {"Ba": 2.82, "O": -2.46, "Ti": 4.34, "Zr": 4.96}}, "run_times": ["r²SCAN+rVV10 relaxation, perturbation theory with a field and Allen–Feldman sums in our DFT code, 6 runs (100 to 103 atoms): 652 to 965 s each on 16 vCPUs (AMD EPYC)."]}